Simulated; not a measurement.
{"formula": "Li5TcO6", "space_group": "C2/m", "property": "electric field gradients and quadrupole couplings", "method": {"name": "r²SCAN", "program": "dft", "known_error": "In our tests on 74 crystals, 83 quadrupole couplings of various elements lay typically 10% from the measured ones, and within 25% four times in five, though small ones can be far off."}, "notes": ["The gradients are for atoms at rest. Vzz is the tensor's principal value of largest size. A coupling is the size of eQVzz/h, for the isotope's tabulated quadrupole moment Q (Stone, IAEA, INDC(NDS)-0833, 2021). A site's number counts its element's sites in the structure's order.", "The remaining notes are on the crystal's structure and ground state.", "The gap in r²SCAN is typically 20 to 30% too narrow, by our tests."], "structure": {"cell": {"a": 5.005, "b": 8.648, "c": 4.977, "beta": 109.93}, "sites": [["Li", "2a", 0, 0, 0], ["Li", "4g", 0, 0.3244, 0], ["Li", "4h", 0, 0.1669, 0.5], ["Tc", "2d", 0, 0.5, 0.5], ["O", "4i", 0.2713, 0, 0.728], ["O", "8j", 0.2312, 0.3463, 0.7341]], "relaxed_in": "r²SCAN", "starting_structure": "a calculated one from the Open Quantum Materials Database"}, "values": {"sites": {"Li1": {"Vzz_1e21_V_per_m2": 0.09, "asymmetry": 0.72, "Vzz_axis": "towards a neighbouring O", "isotope": "7Li", "quadrupole_coupling_size_MHz": 0.087, "highest_NQR_line_MHz": 0.047}, "Li2": {"Vzz_1e21_V_per_m2": -0.048, "asymmetry": 0.37, "Vzz_axis": "at 18° to its shortest bond (to O)", "isotope": "7Li", "quadrupole_coupling_size_MHz": 0.047, "highest_NQR_line_MHz": 0.024}, "Li3": {"Vzz_1e21_V_per_m2": -0.025, "asymmetry": 0.2, "Vzz_axis": "at 57° to its shortest bond (to O)", "isotope": "7Li", "quadrupole_coupling_size_MHz": 0.024, "highest_NQR_line_MHz": 0.012}, "Tc": {"Vzz_1e21_V_per_m2": -2.58, "asymmetry": 0.27, "isotope": "99Tc", "quadrupole_coupling_size_MHz": 8.03, "highest_NQR_line_MHz": 1.33}, "O1": {"Vzz_1e21_V_per_m2": 0.85, "asymmetry": 0.11, "isotope": "17O", "quadrupole_coupling_size_MHz": 0.526, "highest_NQR_line_MHz": 0.158}, "O2": {"Vzz_1e21_V_per_m2": 1.71, "asymmetry": 0.47, "isotope": "17O", "quadrupole_coupling_size_MHz": 1.06, "highest_NQR_line_MHz": 0.305}}}, "ground_state": {"method": "r²SCAN", "program": "dft", "energy_above_hull_meV_per_atom": 0, "magnetic_order": "none"}, "run_times": {"this_property": ["r²SCAN single point with electric field gradients (12 atoms, 448 k-points): 27 s on 4 vCPUs (Intel Xeon)."]}}